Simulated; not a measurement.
{"formula": "Mg5Ir6Si", "space_group": "Immm", "property": "optical response and colour of a metal", "method": {"name": "r²SCAN", "program": "our DFT code", "known_error": "In our tests on 21 metals, its reflectance near 633 nm missed the measured one by 4 percentage points in the median, but by 19 to 28 in copper, TiN and AuAl₂, and in an earlier test by 38 in VN."}, "notes": ["The spectrum is that of independent particles, without local fields or spin–orbit coupling. The free electrons' damping isn't calculated, but taken as 0.1 eV. The transitions between bands are smeared by 0.1 eV, and their lifetimes, which would smooth peaks and dips, are left out.", "A reflectance is a flat surface's at normal incidence, and the colour is that of its mirror reflection in daylight. They and ε are means over polarisations. The film is free-standing and has that mean ε, and the sunlight is AM1.5G. The sphere is far smaller than the wavelength, and a value for a range is a mean over photon energy. The dip is the lowest clear local minimum from 390 to 750 nm, and its place is only rough.", "The lowest plasmon is taken as the first energy at which ε₁ rises through zero with an ε₂ under 2, or under 5 if that zero is sharp. The strongest peak of energy loss can lie far higher. Over 8 eV ε₁ often grazes zero, so the plasmon can be many eV wide, and another zero could have counted. Its energy hasn't been tested against measurement."], "values": {"unscreened_plasma_energy_of_free_electrons_eV": 6.11, "least_unscreened_plasma_energy_over_polarisations_eV": 5.89, "polarisation_of_plasmon_and_onset": "none, as they are those of the mean ε", "lowest_plasmon_eV": 19.39, "interband_onset_eV": null, "reflectance_percent": {"450 nm": 48, "550 nm": 50, "633 nm": 45, "650 nm": 46}, "permittivity_at_633_nm": {"ε1": -0.56, "ε2": 11}, "dip_in_reflectance": {"wavelength_nm": 630, "reflectance_percent": 45}, "interband_ε2": {"0.5 eV": 66, "0.75 eV": 29, "1 eV": 13, "1.25 eV": 7.2, "1.5 eV": 6.9, "2 eV": 12, "3 eV": 9.9, "5 eV": 6.1}, "plasmonic_quality_−ε1/ε2_at_633_nm": 0.05, "colour_CIELAB": {"L*": 76, "a*": -4, "b*": 1, "C*": 4}, "sunlight_absorbed_by_an_opaque_piece_percent": 34, "daylight_through_a_10_nm_film_percent": 32, "width_of_hyperbolic_range_eV": 0.0, "absorption_of_a_small_sphere_in_water_um2_per_um3": {"400 to 700 nm": 22, "700 to 1350 nm": 6.7}, "mean_interband_ε2_from_800_to_2500_nm": 19}, "structure": {"cell": {"a": 4.314, "b": 6.161, "c": 12.906}, "sites": [["Mg", "2a", 0, 0, 0], ["Mg", "4i", 0, 0, 0.3238], ["Mg", "4j", 0.5, 0, 0.1645], ["Ir", "4h", 0, 0.2286, 0.5], ["Ir", "8l", 0, 0.2612, 0.1587], ["Si", "2d", 0.5, 0, 0.5]], "relaxed_in": "r²SCAN", "starting_structure": "a guess, made by putting other elements into another crystal's structure, and relaxing or resizing it with learned potentials"}, "ground_state": {"method": "r²SCAN", "program": "our DFT code", "energy_above_hull_meV_per_atom": 31, "magnetic_order": "none"}, "repeats": [{"of": "a metal's optical spectrum", "report": ["Where the record gives no value, any figure that this repeat has for it isn't a value either.", "Optical spectrum by independent particles, in VASP with r²SCAN, on the structure that r²SCAN relaxed in our DFT code, without local fields or spin–orbit coupling. It takes from our DFT code what the highest bands add to ε₁. The free electrons' damping isn't calculated, but taken as 0.1 eV. VASP smears the transitions by 0.25 eV, against 0.1 in our DFT code, so more of the lowest ones' absorption can show at 0.5 eV.", "The free electrons' plasma energy is 6.01 eV (6.1 along a, 6.2 along b and 5.6 along c). The mean ε₁ first rises through zero at 4.75 eV, but with an ε₂ of 6.5 that is too damped to count as a plasmon. The lowest zero that is sharp, or has little loss, is the plasmon at 19.47 eV.", "The transitions between bands give a mean ε₂ of 115 at 0.5 eV, 14 at 1 eV, 12 at 2 eV, 10 at 3 eV and 6.2 at 5 eV. Up to 8 eV, it has a peak of 14 at 2.3 eV. It is already over 1 at 0.3 eV, the lowest energy that is looked at, so no onset is given. A clear window, in which it stays under 1 just above the plasmon, is looked for only where the plasmon lies under 5 eV.", "At 633 nm (1.96 eV) the mean ε is −2.2 + 12i, so that −ε₁/ε₂ is 0.18, and a flat surface reflects 50%, as a mean over polarisations.", "It reflects 48% at 450 nm, 51% at 550 nm and 50% at 650 nm. In daylight that is a lightness L* of 76, with a* = −3 (red is positive and green negative) and b* = 3 (yellow is positive and blue negative), for a chroma of 4.", "An opaque piece absorbs 33% of sunlight (AM1.5G), and a free film 10 nm thick, with its ε averaged over directions, would pass 32% of daylight.", "A sphere of it in water, far smaller than the wavelength, has a cross-section for absorption, in μm² for each μm³, of 22 from 400 to 700 nm and 6.2 from 700 to 1350 nm, as means over photon energy. It has no strong, clear peak between 0.5 and 5 eV, but rises to 59 by 5 eV. The sphere's plasmon needs ε₁ near −3.5 and a small ε₂.", "From 800 to 2500 nm the transitions between bands give a mean ε₂ of 26. Within that range their ε₂ is 115 at 0.5 eV, 32 at 0.75 eV, 14 at 1 eV, 8.9 at 1.25 eV and 7.7 at 1.5 eV.", "From 4.02 eV to 4.88 eV, ε₁ is negative for one polarisation and positive for another, and that is the widest of several such stretches. But to count as hyperbolic it has to be larger in size than ε₂ in both, and no such range is 0.05 eV wide. Within that stretch it comes nearest at 4.74 eV, where ε is −0.09 + 6.7i along a, 0.41 + 6.4i along b and −0.42 + 6.5i along c.", "These values are from the mean of the spectra on several k-meshes, whose plasma energies are 5.9, 6.0 and 6.1 eV."]}], "notes_on_the_results": {"notes": ["The free electrons' plasma energy is 6.11 eV (6.2 along a, 6.2 along b and 5.9 along c). The mean ε₁ first rises through zero at 3.75 eV, but with an ε₂ of 8.3 that is too damped to count as a plasmon. The lowest zero that is sharp, or has little loss, is the plasmon at 19.39 eV.", "Up to 8 eV, the mean ε₂ of the transitions between bands has a local peak of 14 at 2.3 eV. It is already over 1 at 0.3 eV, the lowest energy that is looked at, so no onset is given. A clear window, in which it stays under 1 just above the plasmon, is looked for only where the plasmon lies under 5 eV.", "At 633 nm, by axis, ε is −0.91 + 11i along a, 0.10 + 13i along b and −0.88 + 11i along c.", "Between 0.5 and 5 eV, a small sphere of it in water absorbs with its most prominent peak at 1.79 eV, where its cross-section for each volume is 21 μm² per μm³ and ε is −4.4 + 8.8i for the polarisation that absorbs most. By 5 eV that cross-section has risen further, to 58. The sphere's plasmon needs ε₁ near −3.5 and a small ε₂.", "From 3.63 eV to 4.07 eV, ε₁ is negative for one polarisation and positive for another, and that is the widest of several such stretches. But to count as hyperbolic it has to be larger in size than ε₂ in both, and no such range is 0.05 eV wide. Within that stretch it comes nearest at 3.73 eV, where ε is 0.41 + 8.6i along a, −0.40 + 7.4i along b and −0.21 + 8.8i along c.", "The remaining notes are on the crystal's structure and ground state.", "Spin–orbit coupling takes the ground state's density of states at the Fermi level from 0.39 to 0.51 per eV per atom."]}, "run_times": {"this_property": ["Our DFT code, r²SCAN single point with independent-particle optics (12 atoms, 360 k-points, 180-point k-mesh for the optics, 163 bands, k·p interpolation between the k-points): 2.6 min on 4 vCPUs (AMD EPYC)."]}}